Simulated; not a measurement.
{"formula": "CaZn2P2", "space_group": "P-3m1", "property": "relaxed structure and ground state", "method": {"name": "revPBE", "program": "dft", "in_general": "The crystal is relaxed with density functional theory in a plane-wave PAW code, using revPBE, a GGA functional, with spin. DFT starts from a learned potential's guess (PET-MAD or PET-OMat) where that lies near the starting structure, and from the starting structure too where the guess goes far. A few collinear magnetic orders are tried wherever a moment survives, and the relaxation keeps the starting symmetry unless such an order lowers it. All this is at 0 K, for perfectly ordered crystals, without zero-point energy, spin–orbit coupling, a Hubbard U or long-range dispersion forces."}, "values": {"volume_Å3_per_atom": 19.86, "density_g_per_cm3": 3.89, "formation_energy_eV_per_atom": -0.703, "band_gap_eV": 0.95, "least_direct_gap_eV": 1.0, "magnetic_order": "none"}, "structure": {"cell": {"a": 4.075, "c": 6.904}, "sites": [["Ca", "1a", 0, 0, 0], ["Zn", "2d", "1/3", "2/3", 0.3663], ["P", "2d", "1/3", "2/3", 0.7372]], "relaxed_in": "revPBE", "starting_structure": "a measured one from the Crystallography Open Database", "before_relaxation": {"space_group": "P-3m1", "cell": {"a": 4.038, "c": 6.836}, "sites": [["Ca", "1a", 0, 0, 0], ["Zn", "2d", "1/3", "2/3", 0.3682], ["P", "2d", "1/3", "2/3", 0.7394]]}}, "measured": ["Measured at an unlisted temperature: a = 4.038 Å and c = 6.836 Å (Zeitschrift für Naturforschung B 32, 753, 1977; COD 7221217). The relaxed volume is 2.9% larger. In the measured cell, the relaxed fractional coordinates put every atom within 0.02 Å of its measured place."], "notes_on_the_results": {"notes": ["Relaxed CaZn₂P₂: space group P-3m1, 5 atoms in the primitive cell, 19.86 Å³ per atom, 3.89 g/cm³", "Neighbours: Ca has 6 P at 2.97 Å [CaP₆ octahedron, angles 87 to 93°]. Zn has 4 P (3 at 2.46 and 1 at 2.56 Å) and 3 Zn at 2.99 Å [ZnP₄ tetrahedron]. P has 4 Zn (3 at 2.46 and 1 at 2.56 Å) and 3 Ca at 2.97 Å. The shortest Ca–Zn distance is 3.45 Å.", "Formation energy: −0.703 eV per atom, from fcc Ca (space group Fm-3m), hcp Zn (space group P6_3/mmc) and black P (space group Cmce; measured enthalpies usually start from red P or else from white P, which lies higher).", "Magnetism: no moments survive from a start with parallel spins.", "Band gap (revPBE): 0.95 eV, indirect, from Γ to M. The least direct gap is 1.00 eV, at Γ."]}, "run_times": {"this_calculation": ["revPBE single point, 3 runs (5 atoms): from 4 s (144 k-points, spin-polarised) to 4 s (450 k-points) on 4 vCPUs (AMD EPYC), summing to 12 s.", "revPBE relaxation (5 atoms, 243 k-points, 5 steps): 4 s on 4 vCPUs (AMD EPYC).", "revPBE single point with band energies, 2 runs (5 atoms, 288 k-points): 3 s (bands at 27 k-points) and 6 s (bands at 173 k-points) on 4 vCPUs (AMD EPYC).", "Together these used 1.7 vCPU-minutes."]}}